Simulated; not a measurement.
{"formula": "Rb3CeAc3O8", "space_group": "R-3m", "property": "band gap", "method": {"name": "HSE06, without phonons or spin–orbit coupling, but for the values that name the coupling", "program": "dft", "known_error": "In our three tests on gaps that end in an empty f level, HSE06 without spin–orbit coupling lay 0 to 1.1 eV above the measured optical gap."}, "notes": ["The change that spin–orbit coupling makes to the gap is from HSE06 made self-consistent with it.", "Coordinates of k are in the reciprocal axes of the conventional cell."], "structure": {"cell": {"a": 7.601, "c": 19.767}, "sites": [["Rb", "9d", 0.5, 0, 0.5], ["Ce", "3a", 0, 0, 0], ["Ac", "9e", 0.5, 0, 0], ["O", "6c", 0, 0, 0.2716], ["O", "18h", 0.152, 0.848, 0.0565]], "relaxed_in": "r²SCAN", "starting_structure": "a calculated one from the Alexandria database"}, "values": {"band_gap_eV": 4.18, "gap_type": "indirect", "valence_top_at": "Γ", "conduction_bottom_at": "zone-boundary point k = (0, 0.5, 1)", "least_direct_gap_eV": 4.22, "least_direct_gap_at": "Γ", "band_gap_with_spin_orbit_eV": 3.79, "least_direct_gap_with_spin_orbit_eV": 3.83}, "ground_state": {"method": "r²SCAN", "program": "dft", "energy_above_hull_meV_per_atom": 34, "band_gap_eV": 2.57, "band_gap_with_spin_orbit_eV": 2.22, "magnetic_order": "none"}, "run_times": {"this_property": ["HSE06 single point with band energies (15 atoms, 3×3×3 k-mesh, bands at 4 k-points): 2.5 min on 32 vCPUs (Intel Xeon).", "HSE06 single point (15 atoms, 16 k-points): 36 s on 16 vCPUs (Intel Xeon).", "HSE06+SOC single point (15 atoms, 16 k-points): 3.7 min on 32 vCPUs (Intel Xeon).", "Together these used 3.5 vCPU-hours."]}}